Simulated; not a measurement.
{"formula": "CuIn5Se4S4", "space_group": "P-42m", "property": "Seebeck coefficient against doping and temperature", "of": {"carriers": "electrons"}, "method": {"name": "Boltzmann equation at a constant relaxation time, on r²SCAN's bands with spin–orbit coupling and without rVV10", "program": "The DFT code and BoltzTraP2 26.3.1", "known_error": "In our tests on 18 doped crystals with gaps under 1 eV in r²SCAN, it missed 76 measured coefficients by 24 μV/K in the median, and nine in ten by under 100. Our checks add no k-points between the lines that a note describes, so a value can occasionally be off by several times what they show, above all where many bands cross near an edge, as in a supercell."}, "notes": ["Each mass is that of one parabolic band with as many electrons and the same conductivity or Seebeck coefficient. Those are of the electrons alone, and count the undoped crystal's own among them.", "The values without an axis are for grains of all orientations side by side.", "While one sign of carrier conducts, the coefficient depends on how the relaxation time changes with energy, and not on its length. The second set of values has scattering in proportion to the density of states, which in doped crystals missed measurements by more, nearly always falling short, and sometimes had the wrong sign.", "The highest power factor is sought among the dopings of 10¹⁷ to 10²¹ per cm³ that give the coefficient the carriers' own sign, and leave the Fermi level within 0.5 eV of the gap.", "Doping only moves the Fermi level in the static crystal's bands, which is crude at 10²¹ per cm³. Phonon drag and polarons are left out, and whether the crystal can be so doped or so heated isn't calculated.", "The remaining notes are on the crystal's structure and ground state.", "r²SCAN+rVV10 puts Cu's and Ag's filled d levels too high, so such a compound's gap is typically 0.6 to 1.1 eV too narrow, and can close."], "caution": "Some of these results are doubtful; see the notes after them.", "values": {"net_doping_per_cm3": [1e+18, 1e+19, 1e+20, 1e+21], "seebeck_coefficient_microvolt_per_K": {"300 K": [-253, -96, -28, null], "600 K": [-342, -167, -57, null], "900 K": [-285, -214, -85, null]}, "seebeck_coefficient_with_scattering_by_density_of_states_microvolt_per_K": {"300 K": [-201, -54, -6, null], "600 K": [-282, -109, -13, null], "900 K": [-235, -148, -25, null]}, "seebeck_coefficient_by_axis_microvolt_per_K": {"a": {"300 K": [-253, -96, -29, null], "600 K": [-342, -168, -58, null], "900 K": [-283, -214, -87, null]}, "c": {"300 K": [-252, -95, -27, null], "600 K": [-341, -165, -54, null], "900 K": [-290, -211, -80, null]}}, "conductivity_over_relaxation_time_1e18_per_ohm_m_s": {"300 K": [0.17, 1.5, 10, null], "600 K": [0.16, 1.4, 10, null], "900 K": [0.48, 1.4, 9.6, null]}, "conductivity_over_relaxation_time_by_axis_1e18_per_ohm_m_s": {"a": {"300 K": [0.18, 1.6, 11, null], "600 K": [0.16, 1.5, 10, null], "900 K": [0.49, 1.4, 10, null]}, "c": {"300 K": [0.16, 1.5, 9.3, null], "600 K": [0.15, 1.3, 9.0, null], "900 K": [0.44, 1.3, 8.6, null]}}, "undoped_seebeck_coefficient_microvolt_per_K": {"600 K": -439, "900 K": -292}, "undoped_seebeck_coefficient_with_scattering_by_density_of_states_microvolt_per_K": {"600 K": -412, "900 K": -248}, "undoped_seebeck_coefficient_by_axis_microvolt_per_K": {"a": {"600 K": -434, "900 K": -288}, "c": {"600 K": -450, "900 K": -299}}, "undoped_conductivity_over_relaxation_time_1e18_per_ohm_m_s": {"600 K": 0.035, "900 K": 0.41}, "undoped_conductivity_over_relaxation_time_by_axis_1e18_per_ohm_m_s": {"a": {"600 K": 0.036, "900 K": 0.42}, "c": {"600 K": 0.033, "900 K": 0.38}}, "undoped_carriers_of_each_sign_per_cm3": {"600 K": 2.2e+17, "900 K": 3e+18}, "fermi_level_above_the_conduction_band_bottom_eV": {"300 K": [0.0, 0.1, 0.38, null], "600 K": [-0.07, 0.07, 0.37, null], "900 K": [-0.07, 0.03, 0.35, null]}, "conductivity_mass_in_electron_masses": {"300 K": [0.16, 0.18, 0.28, null], "600 K": [0.19, 0.2, 0.28, null], "900 K": [0.21, 0.22, 0.29, null]}, "seebeck_mass_in_electron_masses": {"300 K": [0.15, 0.16, 0.2, null], "600 K": [0.16, 0.17, 0.21, null], "900 K": [0.17, 0.18, 0.21, null]}, "highest_power_factor_over_relaxation_time_1e10_W_per_m_K2_s": {"300 K": 1.5, "600 K": 4.1, "900 K": 7.4}, "doping_at_that_power_factor_per_cm3": {"300 K": 5e+18, "600 K": 2e+19, "900 K": 4e+19}, "seebeck_coefficient_at_that_power_factor_microvolt_per_K": {"300 K": -132, "600 K": -133, "900 K": -132}, "gap_of_these_bands_eV": 0.61}, "structure": {"cell": {"a": 5.673, "c": 11.212}, "sites": [["Cu", "1a", 0, 0, 0], ["In", "1b", 0.5, 0.5, 0.5], ["In", "4m", 0, 0.5, 0.2256], ["Se", "4n", 0.2243, 0.2243, 0.3782], ["S", "4n", 0.2512, 0.2512, 0.8993]], "relaxed_in": "r²SCAN+rVV10", "starting_structure": "a calculated one, made by putting other elements into a structure from the Materials Project or the Crystallography Open Database and relaxing it with the learned potential PET-OMat"}, "ground_state": {"method": "r²SCAN+rVV10", "program": "dft", "energy_above_hull_meV_per_atom": 32, "magnetic_order": "none"}, "notes_on_the_results": {"notes": ["The undoped crystal's own electrons and holes change the coefficient by 10 μV/K or more up to 10¹⁸ per cm³ at 900 K, and the second set's often at heavier doping and lower temperature too. Those values hang on the gap, and on giving electrons and holes the same relaxation time. r²SCAN usually makes a gap too narrow. HSE06 gives these bands a gap of 1.34 eV.", "The bands have a gap of 0.61 eV, against a gap of 0.62 eV without spin–orbit coupling.", "Within 0.3 eV of their bottom, the conduction bands have minima at Γ (one valley).", "The sums count the calculated bands' states within 1.2 eV of the band edges, with BoltzTraP2's limit on the Fermi function's argument (fd._FD_XMAX) set to 60. For the second set, our script finds the mean squared velocity at each energy in bins of 0.005 meV, on up to eight randomly shifted k-meshes.", "BoltzTraP2 interpolated the bands from 339 k-points that symmetry leaves distinct, and misses further points near the edges by about 2 meV. The crystal's lattice planes lie up to 11.2 Å apart, so each k-point near a band edge was put on a line of 16 across the zone, at right angles to those planes. As a check, the sums were repeated with lines of half as many, and with a Fourier series that is smoother from one line to the next, each time with other random shifts. That changes the given tables of Seebeck coefficients and conductivities by 1% or less, with a coefficient's size taken as at least 86 μV/K and at most 500.", "The undoped values hang on the gap, and the coefficient above all on the assumption that electrons and holes have the same relaxation time. At 300 K so few carriers cross the gap that they aren't given.", "A null Seebeck coefficient at one doping is where the Fermi level would lie over 0.5 eV beyond the gap, which wasn't calculated."]}, "run_times": {"this_property": ["r²SCAN single point, 2 runs (14 atoms): 17 s (32 k-points) and 30 s (100 k-points) on 4 vCPUs (AMD EPYC).", "r²SCAN single point with band energies (14 atoms, 64 k-points, bands at 58 k-points): 21 s on 16 vCPUs (AMD EPYC).", "r²SCAN single point with band energies (14 atoms, 64 k-points, bands at 10 k-points): 28 s on 4 vCPUs (AMD EPYC).", "r²SCAN+SOC single point with band energies, 4 runs (14 atoms, 75 k-points): from 20 s (bands at 18 k-points) to 78 s (bands at 70 k-points) on 16 vCPUs (AMD EPYC), summing to 2.4 min.", "r²SCAN+SOC single point with band energies, 2 runs (14 atoms, 75 k-points): 3.2 min (bands at 130 k-points) and 7.6 min (bands at 131 k-points) on 16 vCPUs (Intel Xeon).", "BoltzTraP2, band interpolation and Boltzmann transport, 3 runs (14 atoms, 16 bands): from 15 s (339 irreducible k-points) to 17 s (207 irreducible k-points) on 4 vCPUs (AMD EPYC), summing to 48 s.", "BoltzTraP2, band interpolation and search for valleys (14 atoms, 16 bands, 84 irreducible k-points): 5 s on 4 vCPUs (AMD EPYC).", "Together these used 3.8 vCPU-hours."]}}